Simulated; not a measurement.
{"formula": "MgV2Ir3", "space_group": "P4/mmm", "property": "magnetic moments under pressure", "method": {"name": "r²SCAN, from cells of slightly less and more volume with the shape and atoms relaxed, at 0 K", "program": "dft", "known_error": "In our tests of r²SCAN on three strongly magnetic metals, the net moment's fall with pressure was within 12% of the measured one in two of them, but three times too small in YFe₂, and in 29 crystals whose d ln m/d ln V was 1 or more, another meta-GGA found no magnetic order in half, and typically differed by a factor of two in the rest."}, "notes": ["The values leave out spin–orbit coupling.", "The remaining notes are on the crystal's structure and ground state.", "r²SCAN can give a metal moments that are too large, or that the real one lacks, and can choose the wrong order."], "structure": {"cell": {"a": 2.839, "c": 10.571}, "sites": [["Mg", "1a", 0, 0, 0], ["V", "2g", 0, 0, 0.3314], ["Ir", "1d", 0.5, 0.5, 0.5], ["Ir", "2h", 0.5, 0.5, 0.181]], "relaxed_in": "r²SCAN", "starting_structure": "a calculated one from the Alexandria database"}, "values": {"log_moment_slope_with_log_volume": 2.66, "hydrostatic_bulk_modulus_GPa": 212}, "ground_state": {"method": "r²SCAN", "program": "dft", "energy_above_hull_meV_per_atom": 22, "magnetic_order": "antiferromagnetic"}, "notes_on_the_results": {"notes": ["With 2% less and more volume (steps of 0.02 in ln V), and the shape and atoms relaxed, in the same magnetic order, the pressure changes by +4.45 and −4.01 GPa, which is a bulk modulus of 212 GPa. Each 1% of volume changes a by 0.27% and c by 0.46%.", "The integral of the spin density's size, which is 0.36 μB per atom, changes by −4.96% when squeezed and by +5.68% when stretched, so d ln m/d ln V is 2.66."]}, "run_times": {"this_property": ["r²SCAN relaxation in a fixed cell, 5 runs (12 atoms, 576 k-points, spin-polarised): from 26 s (3 steps) to 37 s (4 steps) on 16 vCPUs (AMD EPYC), summing to 2.5 min."]}}